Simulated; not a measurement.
{"formula": "ZrCo2Ge2", "space_group": "I4/mmm", "property": "altermagnetism and spin splitting", "method": {"name": "r²SCAN", "program": "dft", "known_error": "Its classing of a given order agreed with a second analysis for all 137 antiferromagnets in our tests, so it is as sure as the calculated order and structure."}, "notes": ["In the calculated order, spins are opposed in half of the Co–Co pairs at 2.72 Å and in all at 3.85 Å. The real crystal's pattern can be another.", "The remaining notes are on the crystal's structure and ground state.", "r²SCAN puts the magnetic metals Cr, Fe and Co too low in energy beside many of their compounds, so one that has been made can seem unstable, most of all where that element is among its competing phases.", "r²SCAN can give a metal moments that are too large, or that the real one lacks, and can choose the wrong order."], "caution": "The crystal's structure or ground state is in some doubt; see the notes after the results.", "values": {"is_altermagnet": false, "largest_spin_moment_within_a_sphere_μB": 0.8}, "structure": {"cell": {"a": 3.853, "c": 9.811}, "sites": [["Zr", "2a", 0, 0, 0], ["Co", "4d", 0, 0.5, 0.25], ["Ge", "4e", 0, 0, 0.3758]], "relaxed_in": "r²SCAN", "starting_structure": "a calculated one from the Open Quantum Materials Database"}, "ground_state": {"method": "r²SCAN", "program": "dft", "energy_above_hull_meV_per_atom": 47, "magnetic_order": "antiferromagnetic", "kind_of_order_is_decided_in_this_method": false}, "notes_on_the_results": {"notes": ["It isn't an altermagnet, since a translation takes one spin's atoms to the other's, which makes the two spins' bands the same at every k-point. None of the orders that were searched is one.", "The remaining notes are on the crystal's structure and ground state.", "The magnetic order is undecided, since the lowest states are too close to rank with confidence.", "In its magnetic order, a distortion strains the crystal by up to 1.2%, which is averaged out in the structure that is given."]}}